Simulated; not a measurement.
{"formula": "RbC2O2", "space_group": "C2/m", "property": "elastic stiffness", "method": {"name": "r²SCAN, from the stresses under strains of about 1% with the atoms relaxed, at 0 K", "program": "dft", "known_error": "In our tests of r²SCAN on semiconductors and insulators without moments, the bulk modulus was typically 6% from the measured one (167 crystals), and the shear modulus 4%, mostly too high (57)."}, "notes": ["The constants are the independent ones, in Voigt's notation, with x along a and y in the plane of a and b.", "The first three moduli are a polycrystal's, as Hill's means of Reuss's and Voigt's bounds, and they give the sound speeds and the Debye temperature. The hydrostatic bulk modulus is a single crystal's, in the limit of zero pressure. The minimum conductivity is Cahill's estimate of what vibrations alone would carry in the same solid fully disordered, at high temperature, and isn't the crystal's.", "An elastically stable crystal can still have unstable vibrations.", "The remaining notes are on the crystal's structure and ground state.", "The gap in r²SCAN is typically 20 to 30% too narrow, by our tests."], "caution": "Some of these results are doubtful; see the notes after them.", "values": {"bulk_modulus_GPa": 22.0, "shear_modulus_GPa": 8.2, "young_modulus_GPa": 22.0, "poisson_ratio": 0.33, "elastically_stable": true, "elastic_constants_GPa": {"C11": 28.9, "C12": 10.4, "C13": 19.1, "C22": 61.3, "C23": 26.3, "C33": 31.8, "C44": 11.9, "C55": 9.5, "C66": 6.7, "C15": -8.5, "C25": -3.2, "C35": -5.2, "C46": -4.4}, "density_g_per_cm3": 2.87, "hydrostatic_bulk_modulus_GPa": 18.1, "bulk_modulus_bounds_GPa": [18.1, 26.0], "shear_modulus_bounds_GPa": [6.5, 10.0], "universal_anisotropy_index": 3.2, "bulk_over_shear_modulus": 2.67, "young_moduli_along_x_y_z_GPa": [13.5, 37.8, 12.6], "linear_compressibilities_along_x_y_z_per_TPa": [38.4, 8.45, 8.21], "longitudinal_sound_speed_km_per_s": 3.39, "transverse_sound_speed_km_per_s": 1.7, "mean_sound_speed_km_per_s": 1.9, "debye_temperature_K": 223, "minimum_lattice_thermal_conductivity_W_per_m_K": 0.59}, "structure": {"cell": {"a": 10.587, "b": 6.816, "c": 4.544, "beta": 92.59}, "sites": [["Rb", "4i", 0.1541, 0, 0.2942], ["C", "8j", 0.0508, 0.3918, 0.894], ["O", "8j", 0.1114, 0.26, 0.7706]], "relaxed_in": "r²SCAN", "starting_structure": "a calculated one from the Materials Project"}, "ground_state": {"method": "r²SCAN", "program": "dft", "energy_above_hull_meV_per_atom": 247, "magnetic_order": "none"}, "notes_on_the_results": {"notes": ["The crystal is so anisotropic that its polycrystal's moduli are only a rough guide."]}, "run_times": {"this_property": ["r²SCAN relaxation in a fixed cell for the elastic constants, 9 runs (10 atoms, 120 k-points): from 5 s (2 steps) to 11 s (6 steps) on 16 vCPUs (AMD EPYC), summing to 77 s."]}}